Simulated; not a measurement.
{"formula": "HfZrCSb", "space_group": "P-6m2", "property": "relaxed structure and formation energy", "method": {"name": "r²SCAN", "program": "dft", "known_error": "On compounds other than oxides and halides in our tests, it missed measured formation enthalpies by 0.06 eV per atom and volumes by 1.6% on average. Its competing phases and elements may have used any of our builds. Put on one zero, their energies agreed within 0.13 meV per atom in nine of ten, but about one magnetic run in fifty ended in another state."}, "notes": ["A learned potential took the relaxation's first steps, and DFT finished it. No distortion of lower symmetry was looked for, except any that an order of spins or orbitals brings, so the crystal may be unstable against one.", "The values with spin–orbit coupling rest on a further run, with no atom moved. All the others leave it out.", "The hull is built from a list of measured and predicted phases of these elements, in the same method. Most of those were relaxed by a learned potential and then loosely by DFT, which in a few left the potential's cell as it was.", "In our tests the cohesive energies of 22 transition metals missed by 0.4 eV per atom on average, and a compound carries its elements' errors in proportion.", "The states at the Fermi level are averaged over about 0.1 eV.", "A label such as Sb1 counts that element's sites, in the structure's order.", "Our list of phases has no other structure of this formula, so none was compared."], "values": {"formation_energy_eV_per_atom": -0.869, "energy_above_hull_meV_per_atom": 81, "cohesive_energy_eV_per_atom": 6.42, "band_gap_eV": 0.0, "states_at_fermi_level_per_eV_per_atom": 0.46, "unenhanced_sommerfeld_coefficient_mJ_per_K2_per_mol_of_atoms": 1.08, "density_g_per_cm3": 9.47, "volume_Å3_per_atom": 17.69, "magnetic_order": "none", "formation_energy_with_spin_orbit_eV_per_atom": -0.869, "band_gap_with_spin_orbit_eV": 0.0, "states_at_fermi_level_with_spin_orbit_per_eV_per_atom": 0.46, "dimensions_of_bonding": 3, "is_polar": false, "nearest_neighbours_Å": {"Hf–C": 2.3, "Zr–C": 2.35, "Hf–Sb": 2.98, "Zr–Sb": 3.01}, "neighbours": {"Hf": "3 C at 2.30 Å, 3 Sb at 2.98 Å, 3 Zr at 3.13 Å and 6 Hf at 3.44 Å", "Zr": "3 C at 2.35 Å, 3 Sb at 3.01 Å, 3 Hf at 3.13 Å and 6 Zr at 3.44 Å", "C": "3 Hf at 2.30 Å and 3 Zr at 2.35 Å [CHf₃Zr₃ octahedron, angles 84 to 97°]", "Sb1": "6 Zr at 3.01 Å and 6 Sb at 3.44 Å [anticuboctahedron]", "Sb2": "6 Hf at 2.98 Å and 6 Sb at 3.44 Å"}, "lowest_mixture_of_other_formulas": [{"formula": "HfC", "space_group": "Fm-3m", "share_of_atoms": 0.5, "formation_energy_eV_per_atom": -1.086, "structure_is_from": "the Materials Project"}, {"formula": "ZrSb", "space_group": "Cmcm", "share_of_atoms": 0.5, "formation_energy_eV_per_atom": -0.814, "structure_is_from": "the Materials Project"}], "energy_above_that_mixture_meV_per_atom": 81}, "structure": {"cell": {"a": 3.442, "c": 13.791}, "sites": [["Hf", "2g", 0, 0, 0.3391], ["Zr", "2h", "1/3", "2/3", 0.164], ["C", "2i", "2/3", "1/3", 0.2554], ["Sb", "1a", 0, 0, 0], ["Sb", "1d", "1/3", "2/3", 0.5]], "relaxed_in": "r²SCAN", "before_relaxation": {"source": "a calculated one from the Open Quantum Materials Database", "space_group": "P-6m2", "cell": {"a": 3.431, "c": 13.973}, "sites": [["Hf", "2g", 0, 0, 0.3382], ["Zr", "2h", "1/3", "2/3", 0.1644], ["C", "2i", "2/3", "1/3", 0.2552], ["Sb", "1a", 0, 0, 0], ["Sb", "1d", "1/3", "2/3", 0.5]]}}, "notes_on_the_results": {"notes": ["Through its 3 C, Hf shares edges with 3 Zr, and corners with 6 Hf (Hf–C–Hf 97°) and 3 Zr. Through its 3 C, Zr shares edges with 3 Hf, and corners with 3 Hf and 6 Zr (Zr–C–Zr 94°). That count leaves out Sb.", "The formation energy is relative to hcp Hf, ω-Zr (lower in r²SCAN than its usual form), graphite and rhombohedral Sb.", "No lower state came from starting with parallel or opposed spins."]}, "run_times": {"relaxation_and_ground_state": ["The learned potential PET-MAD, first guess at the structure, which DFT may not use (8 atoms): 10 s on 4 vCPUs (AMD EPYC).", "r²SCAN single point, 8 runs (8 atoms): from 12 s (300 k-points, light settings) to 31 s (784 k-points) on 4 vCPUs (Intel Xeon), summing to 2.6 min.", "r²SCAN single point, 3 runs (spin-polarised, light settings): from 13 s (16 atoms, 150 k-points) to 34 s (32 atoms, 108 k-points) on 16 vCPUs (AMD EPYC), summing to 67 s.", "r²SCAN relaxation (8 atoms, 363 k-points, 5 steps): 51 s on 4 vCPUs (Intel Xeon).", "r²SCAN single point with band energies (8 atoms, 432 k-points, bands at 144 k-points): 29 s on 4 vCPUs (AMD EPYC).", "r²SCAN single point with density of states (8 atoms, 243 k-points, 1,944-point k-mesh for the density of states): 38 s on 4 vCPUs (Intel Xeon).", "r²SCAN+SOC single point with density of states (8 atoms, 243 k-points, 1,944-point k-mesh for the density of states): 42 s on 16 vCPUs (Intel Xeon).", "Together these used 48 vCPU-minutes."]}}